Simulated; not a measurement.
{"formula": "Ca4Zn3Ga", "space_group": "R-3m", "property": "relaxed structure and formation energy", "method": {"name": "r²SCAN", "program": "dft", "known_error": "On alloys and other crystals with few anions or none in our tests, it missed measured formation enthalpies by 0.05 eV per atom and volumes by 1.5% on average. Its competing phases and elements may have used any of our builds. Put on one zero, their energies agreed within 0.13 meV per atom in nine of ten, but about one magnetic run in fifty ended in another state."}, "notes": ["A learned potential took the relaxation's first steps, and DFT finished it. No distortion of lower symmetry was looked for, except any that an order of spins or orbitals brings, so the crystal may be unstable against one.", "The hull is built from a list of measured and predicted phases of these elements, in the same method. Most of those were relaxed by a learned potential and then loosely by DFT, which in a few left the potential's cell as it was.", "The states at the Fermi level are averaged over about 0.1 eV.", "A label such as Ca1 counts that element's sites, in the structure's order.", "The formation energy is relative to fcc Ca, hcp Zn and α-Ga.", "Our list of phases has no other structure of this formula, so none was compared."], "structure": {"cell": {"a": 5.16, "c": 25.363}, "sites": [["Ca", "6c", 0, 0, 0.1255], ["Ca", "6c", 0, 0, 0.3755], ["Zn", "3a", 0, 0, 0], ["Zn", "6c", 0, 0, 0.2508], ["Ga", "3b", 0, 0, 0.5]], "relaxed_in": "r²SCAN", "before_relaxation": {"source": "a calculated one from the Alexandria database", "space_group": "R-3m", "cell": {"a": 5.192, "c": 25.584}, "sites": [["Ca", "6c", 0, 0, 0.1255], ["Ca", "6c", 0, 0, 0.3755], ["Zn", "3a", 0, 0, 0], ["Zn", "6c", 0, 0, 0.2503], ["Ga", "3b", 0, 0, 0.5]]}}, "values": {"formation_energy_eV_per_atom": -0.3, "energy_above_hull_meV_per_atom": 39, "cohesive_energy_eV_per_atom": 2.25, "band_gap_eV": 0.0, "states_at_fermi_level_per_eV_per_atom": 0.65, "unenhanced_sommerfeld_coefficient_mJ_per_K2_per_mol_of_atoms": 1.53, "density_g_per_cm3": 3.63, "volume_Å3_per_atom": 24.37, "magnetic_order": "none", "dimensions_of_bonding": 3, "is_polar": false, "nearest_neighbours_Å": {"Ca–Zn": 3.15, "Ca–Ga": 3.16}, "neighbours": {"Ca1": "3 Ga at 3.16 Å, 5 Zn (3 at 3.17 and 2 at 3.18 Å) and 6 Ca (3 at 3.64 and 3 at 3.65 Å)", "Ca2": "7 Zn (3 at 3.15, 1 at 3.16 and 3 at 3.17 Å), 1 Ga at 3.16 Å and 6 Ca (3 at 3.65 and 3 at 3.67 Å)", "Zn1": "8 Ca (6 at 3.17 and 2 at 3.18 Å)", "Zn2": "8 Ca at 3.15 to 3.18 Å", "Ga": "8 Ca at 3.16 Å [cube]"}, "shortest_distances_of_other_pairs_Å": {"Zn–Zn": 3.64, "Zn–Ga": 3.66}, "lowest_mixture_of_other_formulas": [{"formula": "CaZn2", "space_group": "Imma", "share_of_atoms": 0.562, "formation_energy_eV_per_atom": -0.318, "structure_is_from": "the Materials Project"}, {"formula": "Ca28Ga11", "space_group": "Imm2", "share_of_atoms": 0.429, "formation_energy_eV_per_atom": -0.362, "structure_is_from": "the Materials Project"}, {"formula": "Ca8Ga7", "space_group": "P2_13", "share_of_atoms": 0.009, "formation_energy_eV_per_atom": -0.519, "structure_is_by_analogy": true}], "energy_above_that_mixture_meV_per_atom": 39}, "notes_on_the_results": {"notes": ["The relaxed crystal is itself among the listed phases, one from Alexandria.", "No lower state came from starting with parallel spins."]}, "run_times": {"relaxation_and_ground_state": ["The learned potential PET-MAD, first guess at the structure, which DFT may not use (8 atoms): 14 s on 4 vCPUs (AMD EPYC).", "r²SCAN single point, 5 runs (8 atoms): from 8 s (196 k-points, light settings) to 15 s (196 k-points, spin-polarised, light settings) on 4 vCPUs (AMD EPYC), summing to 58 s.", "r²SCAN relaxation (8 atoms, 196 k-points, 4 steps): 15 s on 4 vCPUs (AMD EPYC).", "r²SCAN single point with band energies (8 atoms, 256 k-points, bands at 150 k-points): 10 s on 16 vCPUs (AMD EPYC).", "Together these used 8.5 vCPU-minutes."]}}